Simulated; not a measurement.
{"material": "amorphous Si₂N₂O", "defect": "V in place of Si", "method": "These results are calculated by density functional theory, in the hybrid HSE06 unless a key names another functional. The film is modelled by 6 periodic cells, with no surface, which were chosen from 32 for a low energy, a wide gap and few dangling bonds. First the learned potential PET-MAD-S 1.6 quenched 1 from the melt at about 60 K/ps, with springs to keep hot anions from pairing; learned NEP potentials quenched 5 from the melt at about 4 K/ps and a chosen density, with springs against gas molecules, and the learned PET-MAD-S 1.6 annealed those. r²SCAN then aged each by keeping whichever of over 100 local disturbances lowered it, and r²SCAN+rVV10 relaxed it to zero stress. Plain r²SCAN then relaxed its atoms once more. Each site is a random Si atom of a cell. The film only relaxes about the defect, and isn't melted or annealed with it, so an impurity that was there during growth may be bonded otherwise. Our plane-wave PAW DFT code relaxed each charge at fixed volume and spin, first in r²SCAN (500 eV) from distorted starts and from the neighbouring charges' structures, and then in HSE06 (450 eV) from the best of those, at the k-point (¼, ¼, ¼), with Γ too for the band edges. Spin–orbit coupling and zero-point motion are left out. Charged cells have Kumagai and Oba's correction, and vertical levels that of Gake et al., both in our own code, with the film's dielectric constants from perturbation theory in r²SCAN, at Γ in one to three of its cells.", "known_error": "In our tests, mostly on vacancies, H and main-group guests in oxides and nitrides, a site's thermodynamic level in HSE06 moved by 0.05 eV in VASP at the same structures (root mean square), by 0.2 in a cell four times as large, and by 0.2 with 60% more starts, which moved a mean of six sites by 0.1. Most hardly moved, and a few by 1 eV or more. Those starts moved HSE06's vertical levels by 0.4 eV, and formation energies in both HSE06 and r²SCAN by 0.2, apart from two sites in Si₃N₄. Where we compared them, HSE06's gaps of such cells lay from about 1.5 eV under measured ones (SiO₂ and AlN) to about 1 over (Nb₂O₅), so whether a level near an edge is in a real film's gap isn't settled.", "check_against_measurements": "We found no measured level of an identified defect in an amorphous nitride. In HSE06, eleven vertical levels in amorphous oxides were 0.9 eV from measured absorption, photoemission and detrapping energies (root mean square), which misses our bar of 0.6, though an absorption also has the attraction that these leave out. The error in a change was 1.2 eV, against 2.1 for predicting none. HSE06's thermodynamic levels in two silicate glasses failed against redox potentials in melts: under 80% of pairs were in order, and changes were worse than predicting none. A melt compensates each charge and these cells don't, and the errors follow the defect's charge, by about 1 eV for each unit.", "definitions": "A level is the Fermi level at which two relaxed charges are equal in energy, whatever barrier lies between them. A vertical level keeps the atoms of its first charge, and has no attraction between electron and hole. Each method's edges are its own highest filled and lowest empty levels of the same cell with nothing added. They can be tail states, and they and the film's own traps can lie on the miscoordinated atoms that a fast quench leaves. U is the level at which a charge gains an electron less that at which it loses one. It is given only at sites where every carrier is on or beside the defect, and the spin on the V changes in both steps with no bond between anions made or broken, so its mean needn't be the difference of the mean levels. A carrier counts as spread if under about half of it lies in a sphere of 15 atoms' volume. So small a cell can't hold a shallow, hydrogen-like state. A state with no unpaired electron is spin-restricted. Each method has its own state of each charge, which is the lowest that it found, except that one with a spread carrier has to be 0.7 eV lower to count, and one with a carrier trapped elsewhere 0.5 eV. Charges that weren't tried can be lower, as the film itself can trap further carriers. A bond is any contact within 0.45 Å of the covalent radii's sum that no third atom bridges at over 80°. Formation energies have the Fermi level at the method's own valence edge, and exchange atoms with bcc V and Si. They leave out what the glass itself gained, where undoing the defect shows a gain. If the V held all the change, its formal valence would be the charge plus 4. An atom's spin or share is that in its Voronoi cell.", "charges_tried": ["+1", "0", "−1", "−2"], "site": "6 of 6", "place_angstrom": [3.24, 10.12, 6.94], "bonds_of_the_Si_that_was_there_in_r2scan": "O at 1.62, N at 1.70, N at 1.73, N at 1.73 Å", "the_host_cells_atoms_by_number_of_bonds_in_r2scan": {"N": {"3": 44}, "O": {"2": 20, "3": 2}, "Si": {"4": 42, "5": 2}}, "structure_before_relaxing_made_from_the_r2scan_host": {"lattice_angstrom": [[10.602, 0.083, -0.054], [0.084, 11.062, -0.032], [-0.054, -0.032, 10.816]], "positions_angstrom": {"N1": [1.18, 4.73, 6.43], "N2": [1.58, 5.72, 3.87], "N3": [7.95, 3.45, 2.6], "N4": [6.39, 2.63, 0.89], "N5": [0.71, 10.54, 4.69], "N6": [7.68, 6.04, 6.36], "N7": [5.09, 1.87, 3.32], "N8": [0.5, 0.35, 10.41], "N9": [1.75, 10.67, 7.6], "N10": [3.73, 3.99, 5.15], "N11": [10.57, 3.55, 3.62], "N12": [10.17, 7.51, 6.52], "N13": [0.47, 1.92, 6.33], "N14": [1.13, 6.64, 10.46], "N15": [5.77, 1.3, 9.47], "N16": [9.42, 2.08, 1.14], "N17": [5.32, 9.5, 9.59], "N18": [10.58, 5.58, 1.64], "N19": [3.13, 9.51, 5.32], "N20": [6.38, 7.42, 2.72], "N21": [7.07, 0.59, 7.64], "N22": [2.62, 10.17, 10.61], "N23": [6.09, 7.38, 8.45], "N24": [8.04, 8.15, 4.47], "N25": [5.72, 9.97, 3.44], "N26": [0.22, 8.9, 9.09], "N27": [7.38, 8.5, 0.16], "N28": [8.34, 10.9, 10.56], "N29": [8.08, 9.09, 7.98], "N30": [3.73, 8.57, 7.42], "N31": [8.54, 4.3, 10.58], "N32": [3.04, 10.73, 2.77], "N33": [9.77, 10.49, 6.89], "N34": [2.86, 6.34, 1.61], "N35": [1.71, 4.02, 0.22], "N36": [4.87, 0.29, 1.04], "N37": [4.46, 8.61, 1.33], "N38": [9.27, 6.07, 4.09], "N39": [8.59, 10.11, 2.65], "N40": [3.58, 7.42, 9.87], "N41": [3.68, 2.65, 10.72], "N42": [8.71, 1.93, 9.42], "N43": [9.44, 1.37, 3.97], "N44": [8.12, 6.32, 1.61], "O45": [0.46, 10.69, 2.09], "O46": [4.87, 2.58, 7.28], "O47": [5.35, 7.4, 5.78], "O48": [2.03, 2.79, 8.4], "O49": [5.41, 4.29, 3.02], "O50": [7.57, 10.56, 5.29], "O51": [3.0, 5.02, 9.05], "O52": [4.33, 0.14, 7.2], "O53": [5.16, 5.25, 7.16], "O54": [7.67, 3.92, 7.96], "O55": [6.46, 3.69, 5.6], "O56": [5.51, 6.3, 0.45], "O57": [1.63, 7.01, 8.02], "O58": [2.65, 6.65, 5.86], "O59": [9.03, 3.58, 5.77], "O60": [1.61, 8.43, 3.27], "O61": [1.81, 1.58, 1.53], "O62": [2.93, 3.52, 2.62], "O63": [3.9, 7.56, 3.81], "O64": [10.26, 3.92, 8.35], "O65": [10.0, 8.79, 0.72], "O66": [9.3, 6.73, 10.06], "Si67": [0.99, 6.46, 6.71], "Si68": [0.83, 3.27, 7.41], "Si69": [1.46, 5.56, 0.87], "Si70": [4.6, 0.22, 2.77], "Si71": [0.49, 0.11, 6.39], "Si72": [4.19, 3.35, 3.59], "Si73": [10.58, 5.25, 3.33], "Si74": [7.97, 6.9, 3.22], "Si75": [5.02, 3.87, 6.34], "Si76": [5.09, 8.48, 2.91], "Si77": [1.33, 10.3, 9.33], "Si78": [4.08, 7.1, 0.64], "Si79": [2.56, 2.9, 1.18], "Si80": [10.09, 2.6, 5.0], "Si81": [8.82, 3.58, 9.04], "Si82": [7.42, 0.81, 9.34], "Si83": [8.55, 9.61, 0.88], "Si84": [2.66, 3.58, 9.68], "Si85": [7.76, 4.31, 6.38], "Si86": [2.15, 9.88, 3.95], "Si87": [10.47, 7.86, 10.28], "Si88": [4.6, 8.18, 8.77], "Si89": [8.03, 3.11, 0.84], "Si90": [9.8, 8.94, 7.67], "Si91": [5.43, 1.14, 7.81], "Si92": [4.38, 9.95, 0.17], "Si93": [2.38, 5.04, 5.22], "Si94": [8.05, 10.49, 6.83], "Si95": [1.72, 11.09, 1.07], "Si96": [9.41, 2.57, 2.75], "Si97": [3.81, 7.97, 5.78], "Si98": [6.9, 8.67, 9.28], "Si99": [6.31, 2.99, 2.57], "Si100": [2.34, 6.48, 9.31], "Si101": [8.84, 7.02, 5.48], "Si102": [10.1, 10.91, 3.35], "Si103": [6.14, 6.57, 6.96], "Si104": [2.43, 7.05, 3.11], "Si105": [5.16, 1.74, 0.12], "Si106": [7.42, 9.69, 3.92], "Si107": [9.22, 5.72, 0.52], "Si108": [6.75, 7.16, 1.07], "Si109": [9.57, 1.02, 10.62], "V110": [3.24, 10.12, 6.94]}}, "gap_in_hse06_ev": 4.62, "gap_in_r2scan_ev": 3.67, "levels": [{"charges": "+1/0", "above_valence_edge_in_hse06_ev": 1.06, "below_conduction_edge_in_hse06_ev": 3.56, "above_valence_edge_in_r2scan_ev": 0.8}, {"charges": "0/−1", "above_valence_edge_in_hse06_ev": 2.85, "below_conduction_edge_in_hse06_ev": 1.77, "above_valence_edge_in_r2scan_ev": 2.5}, {"charges": "−1/−2", "above_valence_edge_in_hse06_ev": 3.68, "below_conduction_edge_in_hse06_ev": 0.94, "above_valence_edge_in_r2scan_ev": 2.91, "notes_on_hse06": ["Here a carrier lies mainly on the film's atoms beyond the defect's first neighbours at charge −2, in a trap that the film has anyway or that the defect made."]}], "vertical_levels": [{"from_charge": "+1", "to_charge": "0", "above_valence_edge_in_hse06_ev": 2.11, "below_conduction_edge_in_hse06_ev": 2.51}, {"from_charge": "0", "to_charge": "+1", "above_valence_edge_in_hse06_ev": 0.08, "below_conduction_edge_in_hse06_ev": 4.54}, {"from_charge": "0", "to_charge": "−1", "above_valence_edge_in_hse06_ev": 3.8, "below_conduction_edge_in_hse06_ev": 0.82}, {"from_charge": "−1", "to_charge": "0", "above_valence_edge_in_hse06_ev": 1.93, "below_conduction_edge_in_hse06_ev": 2.69}], "u_by_charge_in_hse06_ev": {"0": 1.79}, "states_in_hse06": [{"charge": "+1", "unpaired_electrons": 0, "lowest_of_the_charges_tried_at_fermi_levels": "below 1.06 eV", "formation_energy_in_r2scan_ev": 0.56, "correction_included_in_hse06_ev": 0.33, "bonds_of_the_added_V": "N at 1.72, O at 1.73, N at 1.75, N at 1.80 Å", "unpaired_electrons_tried_in_either_method": [0], "starts": {"HSE06": 1, "r²SCAN": 7}, "largest_force_ev_per_angstrom": 0.037, "relaxed_positions_of_atoms_that_moved_over_0.15_angstrom": {"O52": [4.49, 0.16, 7.12]}}, {"charge": "0", "unpaired_electrons": 1, "carriers": "on or beside the defect", "lowest_of_the_charges_tried_at_fermi_levels": "above 1.06 eV and below 2.85 eV", "formation_energy_in_r2scan_ev": 1.36, "bonds_of_the_added_V": "O at 1.75, N at 1.82, N at 1.85, N at 1.85 Å", "atoms_with_most_spin": [{"atom": "V110", "spin": 0.96}], "unpaired_electrons_tried_in_either_method": [1], "starts": {"HSE06": 1, "r²SCAN": 14}, "largest_force_ev_per_angstrom": 0.051, "relaxed_positions_of_atoms_that_moved_over_0.15_angstrom": {"N21": [7.2, 0.7, 7.64], "O52": [4.61, 0.22, 7.02], "Si91": [5.57, 1.24, 7.79]}}, {"charge": "−1", "unpaired_electrons": 2, "carriers": "on or beside the defect", "lowest_of_the_charges_tried_at_fermi_levels": "above 2.85 eV and below 3.68 eV", "formation_energy_in_r2scan_ev": 3.86, "correction_included_in_hse06_ev": 0.19, "bonds_of_the_added_V": "O at 1.80, N at 1.92, N at 1.92, N at 1.96 Å", "atoms_with_most_spin": [{"atom": "V110", "spin": 1.81}], "unpaired_electrons_tried_in_either_method": [0, 2], "starts": {"HSE06": 1, "r²SCAN": 15}, "largest_force_ev_per_angstrom": 0.028, "relaxed_positions_of_atoms_that_moved_over_0.15_angstrom": {"N9": [1.63, 10.8, 7.71], "N19": [3.14, 9.38, 5.21], "N21": [7.23, 0.73, 7.64], "O46": [4.94, 2.76, 7.46], "O52": [4.65, 0.35, 6.92], "Si91": [5.58, 1.28, 7.78], "V110": [3.31, 10.29, 6.93]}}, {"charge": "−2", "unpaired_electrons": 1, "carriers": "some trapped elsewhere in the film", "lowest_of_the_charges_tried_at_fermi_levels": "above 3.68 eV", "formation_energy_in_r2scan_ev": 6.77, "correction_included_in_hse06_ev": 0.86, "bonds_of_the_added_V": "O at 1.81, N at 1.91, N at 1.93, N at 1.96 Å", "atoms_with_most_spin": [{"atom": "V110", "spin": 1.81}, {"atom": "Si67", "spin": -0.57, "from_the_added_atom_angstrom": 4.6, "bonds": "O at 1.59, N at 1.75, N at 1.86 Å"}, {"atom": "N12", "spin": -0.1, "from_the_added_atom_angstrom": 4.9, "bonds": "Si at 1.73, Si at 1.75, Si at 1.78 Å"}], "other_minima": [{"uncorrected_energy_over_this_in_hse06_ev": 0.0, "unpaired_electrons": 3}, {"uncorrected_energy_over_this_in_hse06_ev": 1.11, "unpaired_electrons": 1, "carriers": "on or beside the defect"}, {"uncorrected_energy_over_this_in_hse06_ev": 1.33, "unpaired_electrons": 3, "carriers": "on or beside the defect"}], "unpaired_electrons_tried_in_either_method": [1, 3], "starts": {"HSE06": 4, "r²SCAN": 17}, "largest_force_ev_per_angstrom": 0.03, "relaxed_positions_of_atoms_that_moved_over_0.15_angstrom": {"N9": [1.62, 10.77, 7.7], "N12": [9.88, 7.52, 6.74], "N19": [3.16, 9.32, 5.2], "N21": [7.22, 0.83, 7.61], "N29": [7.97, 9.27, 8.05], "O46": [4.9, 2.78, 7.53], "O47": [5.48, 7.54, 5.75], "O52": [4.62, 0.36, 6.94], "O57": [1.58, 6.96, 7.87], "O58": [3.13, 6.43, 5.79], "O63": [3.98, 7.46, 3.61], "Si67": [0.73, 6.49, 6.6], "Si91": [5.56, 1.3, 7.79], "V110": [3.31, 10.27, 6.9]}}]}